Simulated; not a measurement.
{"formula": "RbCuCl4", "space_group": "C2/c", "property": "refractive index and optical absorption", "method": {"name": "r²SCAN+rVV10 by independent particles, moved to HSE06's gap, without excitons, local fields, phonons or spin–orbit coupling", "program": "dft"}, "notes": ["The onsets share the error of HSE06's gap. In our one test on a compound with trivalent Cu, Ag or Au, the mixed-valent AgO, HSE06's gap was a few tenths of an eV narrower than the measured one, though it often overstates other metals' gaps between d levels.", "Coordinates of k are in the reciprocal axes of the conventional cell."], "caution": "Some of these results are doubtful; see the notes after them.", "values": {"refractive_index_at_long_wavelengths": 2.15, "electronic_permittivity": 4.63, "refractive_index_at_589_nm": 2.93, "refractive_index_at_589_nm_by_polarisation": {"at 3° from c": 2.49, "along b": 2.79, "nearly perpendicular to the bc plane": 3.44}, "birefringence_at_long_wavelengths": 0.416, "birefringence_at_589_nm": 0.946, "abbe_number": null, "onset_of_direct_absorption_at_1_per_μm_eV": 1.9, "onset_above_band_gap_eV": 0.05, "onset_of_direct_absorption_at_10_per_μm_eV": 2.18, "direct_absorption_at_589_nm_per_μm": 3.6, "efficiency_of_an_ideal_solar_cell_0.5_μm_thick_by_direct_absorption_percent": 23.9}, "structure": {"cell": {"a": 13.415, "b": 5.994, "c": 7.861, "beta": 104.06}, "sites": [["Rb", "4e", 0, 0.1516, 0.25], ["Cu", "4c", 0.25, 0.25, 0], ["Cl", "8f", 0.0916, 0.3583, 0.9253], ["Cl", "8f", 0.2026, 0.0444, 0.623]], "relaxed_in": "r²SCAN+rVV10", "starting_structure": "a calculated one, made by putting other elements into a structure from the Materials Project or the Crystallography Open Database and relaxing it with the learned potential PET-OMat"}, "ground_state": {"method": "r²SCAN+rVV10", "program": "dft", "energy_above_hull_meV_per_atom": 28, "magnetic_order": "none"}, "notes_on_the_results": {"notes": ["The shift to HSE06's gap, of 0.96 eV, is probably set by d or f levels. It would then be false for the other transitions, and this spectrum far from the real one.", "Every transition is moved up by 0.96 eV, which makes the least direct gap 1.88 eV, as in HSE06. The band gap in HSE06 is 1.85 eV, and without phonons nothing is absorbed between the two.", "The transition across r²SCAN+rVV10's least direct gap, at a point near k = (0.22, 0.34, −0.26), is forbidden or nearly so: its Kane energy 2|p|²/m is under 0.01 eV. No transition at that point up to 3.0 eV higher has a mean Kane energy of 1 eV.", "The polarisations' onsets lie close together: their spread, from where one reaches 1 per μm to where all do, is 0.08 eV.", "Up to 9 eV, the mean ε₂, smoothed by 0.1 eV, has peaks of 7.2 at 2.6 eV, 2.2 at 4.0 eV and 3.5 at 4.5 eV.", "Light of 589 nm lies above the direct gap, so the index there is the real part of a complex one, which we haven't tested and which can change fast with the wavelength. The mean index rises by 0.1128 from 656 to 486 nm, for an Abbe number of 17.3, which doesn't count, since the crystal absorbs at or near those wavelengths.", "Sunlight (AM1.5G) offers 18.4 mA/cm² above the band gap of 1.85 eV, of which a film 500 nm thick on a mirror, with no reflection at its front, absorbs 16.8. With only the radiative loss of a perfect absorber with that gap, a film's efficiency would be 23.9%. That is as uncertain as the absorption near the edge.", "The shift exceeds the gap that it corrects, so the strength of the absorption near the edge is uncertain.", "If this gap lies between the filled and the empty d levels of Cu, HSE06 may overstate it, since in pyrite it sets such levels over 1 eV farther apart than GW does (Zhang and Jiang, 2021, Front. Chem. 9, 747972). The onsets would then be too high, and the index too low.", "In hindsight, the test on AgO probably shows no error of HSE06's.", "The remaining notes are on the crystal's structure and ground state.", "The crystal's relaxation moved far from the starting structure.", "At its size, the gap in r²SCAN+rVV10 is typically 20 to 40% too narrow, by our tests, and can be under half the real one."], "on_the_method": {"known_error": "In our test on pyrite, in which so large a shift was set by d levels, this method put the edge of absorption over 1 eV too high."}}, "run_times": {"this_property": ["HSE06 single point with band energies (12 atoms, 50 k-points, bands at 7 k-points): 26 s on 16 vCPUs (Intel Xeon).", "r²SCAN+rVV10 single point with independent-particle optics (12 atoms, 120 k-points, 60-point k-mesh for the optics, 112 bands, k·p interpolation between the k-points): 59 s on 16 vCPUs (Intel Xeon).", "r²SCAN+rVV10 single point with independent-particle optics (12 atoms, 120 k-points, 1 k-point for the optics, 19 empty bands): 27 s on 16 vCPUs (Intel Xeon).", "Together these used 30 vCPU-minutes."]}}